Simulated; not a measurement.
{"film": "amorphous Ga–Zn oxide (Ga:Zn = 1:2)", "defect": "an oxygen vacancy", "method": "Plane-wave PAW DFT in VASP 6.6.1, with the potentials In_d, Ga_d_GW, Zn, O and H, at 450 eV, in a periodic amorphous cell of about 72 metal atoms, made self-consistent at the one k-point (¼, ¼, ¼). Each run begins with a rough one in PBEsol, which in a charged cell gives a BRMIX warning, as it starts from neutral atoms. Every run is a single point at a structure that r²SCAN relaxed in our DFT code, in a cell that a learned potential had quenched. A defect's structure is a minimum from a search about one site. It needn't be the lowest there, nor its charge the stable one. The cell has one defect for about 100 O, and a uniform background cancels any charge. Its O are matched to the perfect film's by the least movement, which also names any vacant site, and a distance from the defect is from the nearest of that site and its H. The O K edge is the absorption of X-rays by one O's 1s electron, in the dipole approximation, as the mean of three polarisations. The cell is made self-consistent, without spin, with a whole 1s electron or half of one taken from that O and from the cell, in the meta-GGA r²SCAN or LAK. With that density held, the empty levels are found at four special k-points. A line's energy is its level, plus the cost in total energy of the whole hole in the same functional, plus one constant for each method, which puts crystalline ZnO's highest peak at 537.6 eV, the median of seven published spectra, which span 1.1 eV. Lines are Gaussians, 1 eV wide at half height, and there are no vibrations or excitations of a second electron. Everything is for 528 to 548 eV. The edge is where the cross-section first reaches 0.25 Mb, the mean energy is weighted by it, and a peak is a maximum that stands out by 3% of the highest. An initial-state shift is the depth of r²SCAN's 1s level with no hole, less the mean in the perfect cell. For that, the levels of the half of the atoms that lie furthest from the defect are aligned with the perfect cell's. The O is the hydroxyl's, or at a vacancy the one within 4 Å whose level the vacancy changes most, up or down. It's compared with the O at the same site of the perfect film. A film's spectrum would be the mean over all its O. In, Ga and Zn count as bonded to O within 2.65, 2.35 and 2.5 Å, and to H within 2.45, 2.2 and 2.25, and H to O within 1.3.", "film's_making": "The film is modelled by 7 cubic, periodic and stoichiometric cells of 156 atoms, with no surface and no hydrogen of their own. A learned potential cooled each from a melt, at 30 K/ps from 1,900 to 700 K, at no pressure. Most compositions were cooled more slowly, but those like this one then tend to crystallise. 1 more of this film's cells was dropped for beginning to crystallise. r²SCAN relaxed the cells to zero pressure, though a cube keeps a shear stress of about 1 GPa, and aged them: it put a vacancy (neutral, and +2) or a proton at each O, or a hydride beside each metal atom, relaxed, undid that and relaxed again, and kept any form that was over 0.04 eV lower with no O–O or metal–metal bond. A wider search can still find lower ones. A sputtered or ALD film isn't made so, and its structure may differ.", "known_errors": "At three sites in r²SCAN with a whole hole, a 3×3×3 mesh in place of the four k-points changed the cross-section by 1% on average, and moved the edge and peaks by at most 0.1 eV, though a faint peak can come or go. No larger cell was tried, and no second code has repeated a spectrum.", "lab_check": "Six measured peaks of crystalline β-Ga₂O₃, In₂O₃ and Mg(OH)₂ were compared with our nearest ones. On the scale that we had fixed beforehand, from the highest peaks of ZnO and MgO, r²SCAN's with a whole hole were 1.0 eV off on average, or 30% of the peaks' spacing, which misses our bar of 15%. That matched different peaks of MgO, so after seeing the spectra we set the scale here on ZnO alone. On it the miss is 0.5 eV (15%) with a whole hole in either functional, which is no fresh test. Half a hole does as well on the oxides, but gives no separate first peak in the hydroxide. The heights weren't checked, and we found no measured spectrum of a film like these or of a defect.", "series": "O K edges: oxygen vacancies in amorphous Ga–Zn oxide (Ga:Zn = 1:2)", "cell": {"name": "cell 4, site 75", "atoms_with_no_defect": "Ga24 Zn48 O84", "side_Å": 12.56, "film's_density_g/cm³": 5.14}, "charge": "0", "metals_about_the_vacant_site_in_the_perfect_film": "Ga3", "atoms_within_4_Å_of_the_defect_or_described_below,_by_their_numbers_in_this_cell,_xyz_in_Å": "the vacant site: 0.00 0.00 0.00; Ga 6: 0.24 0.40 1.35; Ga 3: 0.60 1.34 -0.91; O 89: -1.64 0.13 1.18; Ga 10: -2.25 -0.85 -0.24; O 142: 0.52 -1.12 2.34; O 79: 1.17 0.62 -2.53; O 74: -0.93 2.35 -1.59; O 72: -2.40 -0.16 -1.98; O 139: 0.85 1.77 2.54; O 114: 1.51 2.87 -0.18; O 130: -2.06 -2.57 -0.76; O 87: 1.33 -3.10 -0.24; Zn 51: 1.49 -2.61 1.66; Zn 45: -0.35 -3.52 -1.08; Zn 56: 2.39 2.42 1.55; Zn 57: 0.15 -0.69 -3.70; Ga 18: -3.34 0.80 1.60; Zn 35: -2.55 2.98 -0.49; Zn 58: -1.87 1.41 -3.20; O 75: -0.58 -2.41 -3.13", "about_this_form": ["The film doesn't go back once this defect is undone, so its changes include a lasting rearrangement."], "O": "atom 139", "is": "the most changed O within 4 Å", "neighbours_(and_how_many_O_each_metal_has)": "Ga at 1.85 Å (4 O), Ga at 1.91 Å (3 O), Zn at 1.94 Å (4 O)", "from_the_defect_Å": 3.21, "in_the_perfect_film": "Ga at 1.84 Å (4 O), Ga at 1.88 Å (4 O), Zn at 1.95 Å (4 O)", "moved_from_there_Å": 0.18, "initial-state_shift_in_r²SCAN_eV": 0.01, "of_which_the_change_from_the_perfect_film_eV": -0.52, "absorption_in_the_perfect_film": {"cross-section_in_Mb_at_every_0.5_eV_from_528_eV": {"r²SCAN, whole hole": "0.00 0.00 0.00 0.00 0.00 0.00 0.00 0.02 0.07 0.16 0.37 0.66 0.94 1.17 1.25 1.23 1.14 1.05 0.98 0.81 0.70 0.64 0.56 0.52 0.48 0.44 0.41 0.41 0.40 0.37 0.37 0.39 0.37 0.36 0.35 0.33 0.31 0.29 0.28 0.30 0.35", "r²SCAN, half a hole": "0.00 0.00 0.00 0.00 0.00 0.00 0.01 0.03 0.08 0.18 0.31 0.45 0.63 0.83 1.05 1.21 1.31 1.40 1.32 1.13 1.02 0.88 0.77 0.72 0.67 0.58 0.56 0.55 0.50 0.48 0.50 0.48 0.45 0.45 0.42 0.38 0.34 0.32 0.33 0.38 0.39", "LAK, whole hole": "0.00 0.00 0.00 0.00 0.00 0.00 0.01 0.03 0.08 0.18 0.41 0.70 0.98 1.20 1.24 1.19 1.09 1.00 0.91 0.77 0.68 0.62 0.55 0.49 0.45 0.42 0.38 0.38 0.38 0.35 0.35 0.38 0.37 0.36 0.35 0.33 0.30 0.28 0.27 0.30 0.33"}, "peaks_in_eV_(and_Mb)": {"r²SCAN, whole hole": "535.1 (1.26)", "r²SCAN, half a hole": "536.6 (1.41)", "LAK, whole hole": "534.9 (1.25), 543.7 (0.38)"}, "edge_eV": {"r²SCAN, whole hole": 532.77, "r²SCAN, half a hole": 532.78, "LAK, whole hole": 532.68}, "mean_energy_eV": {"r²SCAN, whole hole": 538.5, "r²SCAN, half a hole": 538.96, "LAK, whole hole": 538.42}}, "absorption_with_the_defect": {"cross-section_in_Mb_at_every_0.5_eV_from_528_eV": {"r²SCAN, whole hole": "0.00 0.00 0.00 0.00 0.00 0.00 0.01 0.04 0.10 0.22 0.48 0.83 1.04 0.99 0.97 0.96 1.01 1.04 0.91 0.80 0.76 0.70 0.62 0.59 0.53 0.44 0.44 0.42 0.41 0.42 0.42 0.40 0.38 0.36 0.34 0.30 0.29 0.32 0.33 0.34 0.33", "r²SCAN, half a hole": "0.00 0.00 0.00 0.00 0.00 0.01 0.03 0.08 0.13 0.25 0.43 0.65 0.79 0.84 0.89 0.98 1.15 1.18 1.08 1.07 1.06 0.92 0.84 0.82 0.70 0.62 0.58 0.53 0.53 0.54 0.53 0.51 0.48 0.43 0.37 0.36 0.37 0.38 0.39 0.37 0.36", "LAK, whole hole": "0.00 0.00 0.00 0.00 0.00 0.00 0.02 0.06 0.12 0.26 0.53 0.88 1.03 0.99 0.99 0.94 0.97 0.97 0.86 0.79 0.73 0.64 0.57 0.55 0.50 0.44 0.42 0.40 0.39 0.40 0.41 0.39 0.38 0.36 0.33 0.29 0.29 0.31 0.31 0.32 0.32"}, "peaks_in_eV_(and_Mb)": {"r²SCAN, whole hole": "534.1 (1.04), 536.3 (1.05)", "r²SCAN, half a hole": "536.3 (1.20)", "LAK, whole hole": "534.0 (1.03), 536.3 (0.99)"}, "edge_eV": {"r²SCAN, whole hole": 532.58, "r²SCAN, half a hole": 532.51, "LAK, whole hole": 532.48}, "mean_energy_eV": {"r²SCAN, whole hole": 538.59, "r²SCAN, half a hole": 538.96, "LAK, whole hole": 538.49}}, "change_from_the_perfect_film_eV": {"edge": {"r²SCAN, whole hole": -0.18, "r²SCAN, half a hole": -0.27, "LAK, whole hole": -0.2}, "mean energy": {"r²SCAN, whole hole": 0.09, "r²SCAN, half a hole": 0.01, "LAK, whole hole": 0.08}}, "run_times": ["r²SCAN ground state, with core levels and field gradients, in VASP, 2 runs (155 to 156 atoms): 518 to 521 s each on 16 vCPUs (AMD EPYC, Intel Xeon).", "r²SCAN single point with a core hole, and its absorption at that density, in VASP, 2 runs (155 to 156 atoms): 1,485 to 2,291 s each on 16 vCPUs (AMD EPYC, Intel Xeon).", "r²SCAN single point with half a core hole, and its absorption at that density, in VASP, 2 runs (155 to 156 atoms): 1,448 to 1,506 s each on 16 vCPUs (AMD EPYC, Intel Xeon).", "LAK single point with a core hole, and its absorption at that density, in VASP, 2 runs (155 to 156 atoms): 1,620 to 2,183 s each on 16 vCPUs (AMD EPYC).", "LAK ground state, with core levels and field gradients, in VASP, 2 runs (155 to 156 atoms): 450 to 581 s each on 16 vCPUs (AMD EPYC, Intel Xeon)."]}